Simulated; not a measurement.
{"material": "amorphous SiO₂/largely crystalline HfO₂ with an oxide layer of 75% B and 25% In", "family": "dipole layers between amorphous silica and largely crystalline hafnia", "design": {"dopant": "B", "codopant": "In", "share": 25}, "added_cations_1e14_per_cm2": {"B": 5.44, "In": 1.81}, "method": "Learned potentials made this structure. NEP89 quenched the two films, and PET-MAD relaxed them, and then, with every mass set to 25 u, melted the middle of the stack at 5000 K, held it at 3200 K for 4.5 ps, cooled it to 1400 K in 9 ps and then to 100 K, and relaxed it. r²SCAN at 500 eV (PAW, Γ point, dipole correction) then relaxed it for up to 12 steps, towards 0.12 eV/Å. Atoms tagged 0 stayed where the potentials put them, and those tagged 2 moved as one body. The undoped stacks' and crystalline oxides' values were calculated beforehand in the DFT code, with the same PAW files. A threshold shift is the vacuum step of a blank, which is the same stack with a layer of HfO₂, less this stack's.", "check_against_measurements": "This method missed its check: for six elements, differences between mean shifts were 0.32 V off, where 0.25 was allowed and predicting no change gives 0.44. That supports a large change's direction, and not its size. The other quantities are unchecked. No measured shift was compared for B. No measured shift was compared for In.", "limits": "There is no silicon channel, gate metal or fixed charge, and the layer was put at the interface by hand. The potentials have no explicit long-range electrostatics. PET-MAD's energies favour large dipoles more than r²SCAN's do, so it probably exaggerates differences between layers. The slab's free faces can set its gap. The melt's height is fixed by an assumed volume for each oxide, which the added thickness mostly repeats.", "note": "This is one small glass. Its step scatters from glass to glass by 0.6 to 1.2 V, depending on the layer, so only the mean of many is a prediction. A state's shares are as the DFT code divides it among the atoms, and another division would give other shares.", "zero_of_the_shifts": "The blank only adds HfO₂ to HfO₂, which should shift nothing, yet its vacuum step lies 0.26 ± 0.05 V from that of the stack with no layer, for an unknown cause. So the zero of these shifts is unsure by about that much, and those from the blank were mostly more negative than the measured ones. This layer's mean shift is negative from the blank and positive from the stack with no layer, so the calculation doesn't show which way it moves a threshold.", "threshold_shift_of_all_cells_V": {"mean": -0.153, "standard_error": 0.076, "cells": 126, "mean_from_the_stack_with_no_layer": 0.111}, "r2SCAN": {"vacuum_step_hafnia_less_silica_eV": -2.413, "slab_gap_eV": 4.029, "highest_filled_state_shares": {"Si": 0.0, "O": 0.93, "Hf": 0.05, "B": 0.01, "In": 0.0}, "lowest_empty_state_shares": {"Si": 0.0, "O": 0.45, "Hf": 0.54, "B": 0.0, "In": 0.0}, "threshold_shift_V": 0.108, "largest_force_left_eV_per_angstrom": 0.071, "dopants": {"B": {"effective_coordination_number": 3.07, "oxygen_bond_angstrom": 1.384, "share_of_its_oxygens_on_Si": 0.25, "share_of_its_oxygens_on_Hf": 0.62}, "In": {"effective_coordination_number": 4.07, "oxygen_bond_angstrom": 2.08, "share_of_its_oxygens_on_Si": 0.56, "share_of_its_oxygens_on_Hf": 0.44}}, "Si_O_Si_bridges": 43, "oxygens_on_one_Si": 10, "O_O_bonds": 0}, "structure_from_the_learned_potentials": {"cell_angstrom": [10.5, 10.5, 29.0], "elements": "Si O Si Si Si O O Si O O Si O O O O O Si O Si O O O O Si O Si Si O O O O Si O O O Si Si Si O O O Si Si Si Si O Si O O O O O O Si O O Si O O O O O O O O O Si O O Si O O Hf Hf O O O O Hf O Hf O O O O O O O Hf O O O O Hf Hf O O O Hf Hf O O Hf Hf O O O Hf O O O O O O O Hf Hf O Hf O O O O O O O O Hf O Hf O Hf Hf O O Hf O Hf O Hf O Hf Hf O O O O B O B O B In In B O O O B O B O O O", "tags": "00010100000110000111010101100011010000111011011010101100001101001110101121222121112211121121222212212221221122112221221111221112121121122122111111111111111111111111", "positions_angstrom": [[4.517, 4.554, 6.31], [3.075, 4.313, 7.004], [4.161, 9.939, 6.327], [7.875, 7.228, 12.137], [8.043, 7.101, 6.393], [4.146, 0.774, 10.37], [4.951, 3.144, 5.654], [3.866, 0.668, 8.808], [1.1, 3.578, 8.67], [8.564, 9.489, 8.759], [5.426, 1.963, 6.671], [0.046, 9.405, 10.558], [1.164, 2.792, 12.236], [9.339, 2.092, 8.398], [1.422, 2.11, 6.563], [8.844, 5.83, 5.796], [1.598, 0.598, 7.144], [4.965, 8.627, 14.604], [3.616, 0.165, 11.766], [8.248, 0.076, 11.201], [9.036, 8.365, 6.455], [4.78, 5.977, 12.402], [6.899, 2.22, 7.236], [0.051, 6.575, 13.227], [2.257, 0.732, 8.622], [5.842, 5.429, 11.24], [8.933, 9.417, 10.333], [7.51, 6.721, 7.89], [4.508, 1.939, 8.025], [8.569, 0.456, 6.502], [2.362, 9.695, 11.573], [0.868, 9.263, 11.949], [5.689, 4.797, 7.417], [8.294, 0.958, 15.214], [2.621, 10.382, 6.108], [6.006, 6.187, 8.189], [9.541, 4.578, 6.512], [8.461, 1.982, 7.017], [6.722, 8.1, 12.766], [5.646, 5.977, 9.748], [8.488, 7.926, 10.842], [9.264, 9.726, 7.291], [4.741, 4.445, 13.032], [1.75, 1.534, 16.163], [1.624, 3.633, 7.117], [3.272, 1.333, 12.84], [2.351, 2.571, 13.302], [5.227, 0.574, 5.856], [5.494, 3.864, 11.651], [0.638, 4.596, 6.253], [0.061, 5.142, 12.519], [5.017, 7.252, 7.468], [0.237, 10.2, 13.102], [5.777, 9.227, 13.385], [9.304, 4.631, 8.146], [4.519, 5.859, 5.319], [5.155, 7.275, 5.842], [0.322, 10.137, 7.336], [7.362, 5.768, 11.696], [4.829, 9.761, 12.238], [6.736, 7.377, 5.458], [9.292, 5.059, 16.649], [4.384, 8.617, 5.421], [4.37, 9.854, 7.967], [0.906, 7.686, 12.45], [9.759, 3.57, 10.59], [10.247, 3.597, 12.132], [8.979, 3.137, 5.995], [5.425, 4.094, 18.658], [10.008, 3.449, 9.03], [3.269, 3.905, 13.352], [9.162, 2.844, 13.044], [3.721, 2.945, 22.161], [1.767, 6.645, 19.482], [8.964, 1.534, 21.675], [3.723, 1.573, 23.635], [1.974, 4.063, 21.858], [3.265, 0.933, 16.39], [0.222, 2.948, 22.156], [7.3, 2.107, 20.022], [5.486, 2.19, 19.33], [3.608, 2.593, 19.999], [5.47, 1.534, 21.675], [3.719, 6.833, 23.606], [10.001, 8.951, 15.53], [3.949, 6.26, 15.832], [5.04, 0.135, 19.187], [1.976, 9.32, 21.847], [5.509, 5.881, 19.692], [7.435, 5.783, 19.633], [7.222, 4.393, 23.679], [0.259, 7.997, 20.085], [3.718, 4.391, 23.681], [0.224, 8.203, 22.127], [5.47, 5.541, 23.244], [8.97, 4.06, 21.864], [8.977, 7.066, 13.358], [3.727, 9.629, 23.665], [8.974, 0.278, 23.252], [3.54, 9.17, 18.531], [5.469, 4.061, 21.869], [0.224, 4.393, 23.674], [7.224, 8.2, 22.131], [3.836, 4.971, 17.402], [0.221, 6.833, 23.599], [5.467, 6.788, 21.653], [2.119, 10.414, 18.942], [8.955, 7.069, 19.495], [5.479, 9.318, 21.85], [1.974, 6.793, 21.648], [5.395, 1.456, 17.3], [7.081, 6.358, 15.564], [7.219, 1.575, 23.636], [0.226, 9.63, 23.665], [0.223, 1.574, 23.626], [8.216, 0.159, 19.875], [3.726, 8.2, 22.128], [7.219, 6.833, 23.607], [0.138, 4.014, 18.059], [1.918, 8.992, 15.289], [0.007, 5.572, 19.324], [0.608, 0.366, 16.054], [8.966, 6.789, 21.649], [7.228, 9.63, 23.67], [0.33, 2.903, 19.882], [3.653, 7.989, 20.063], [9.232, 7.639, 17.645], [1.973, 5.541, 23.237], [9.6, 0.078, 18.605], [7.219, 2.947, 22.162], [2.257, 7.746, 17.848], [8.792, 10.165, 16.736], [8.971, 5.541, 23.24], [1.775, 5.138, 17.345], [7.606, 8.641, 20.012], [5.476, 0.279, 23.254], [1.977, 1.536, 21.673], [8.879, 7.06, 15.8], [8.974, 9.318, 21.848], [1.977, 0.279, 23.251], [3.997, 3.189, 16.504], [1.887, 1.705, 19.557], [5.724, 7.622, 16.122], [5.191, 6.722, 17.959], [1.702, 2.374, 14.788], [5.144, 9.395, 17.229], [6.786, 10.467, 13.785], [6.488, 3.393, 14.93], [6.208, 2.067, 14.627], [5.733, 10.494, 17.902], [7.529, 8.758, 16.071], [0.742, 9.552, 15.513], [9.061, 0.821, 12.904], [2.052, 7.022, 15.844], [8.554, 3.869, 16.557], [7.452, 3.733, 15.794], [9.097, 2.893, 17.339], [7.157, 0.074, 18.044], [7.046, 1.004, 14.635], [0.348, 6.439, 14.823], [4.235, 1.875, 16.663], [3.384, 5.401, 19.429], [1.436, 2.379, 17.544], [5.703, 4.318, 14.321]]}, "structure_after_r2SCAN": {"cell_angstrom": [10.5, 10.5, 29.0], "elements": "Si O Si Si Si O O Si O O Si O O O O O Si O Si O O O O Si O Si Si O O O O Si O O O Si Si Si O O O Si Si Si Si O Si O O O O O O Si O O Si O O O O O O O O O Si O O Si O O Hf Hf O O O O Hf O Hf O O O O O O O Hf O O O O Hf Hf O O O Hf Hf O O Hf Hf O O O Hf O O O O O O O Hf Hf O Hf O O O O O O O O Hf O Hf O Hf Hf O O Hf O Hf O Hf O Hf Hf O O O O B O B O B In In B O O O B O B O O O", "tags": "00010100000110000111010101100011010000111011011010101100001101001110101121222121112211121121222212212221221122112221221111221112121121122122111111111111111111111111", "positions_angstrom": [[4.517, 4.554, 6.31], [3.075, 4.313, 7.004], [4.161, 9.939, 6.327], [8.013, 7.208, 12.079], [8.043, 7.101, 6.393], [4.157, 0.792, 10.362], [4.951, 3.144, 5.654], [3.866, 0.668, 8.808], [1.1, 3.578, 8.67], [8.564, 9.489, 8.759], [5.426, 1.963, 6.671], [0.219, 9.37, 10.49], [1.26, 2.77, 12.217], [9.339, 2.092, 8.398], [1.422, 2.11, 6.563], [8.844, 5.83, 5.796], [1.598, 0.598, 7.144], [5.203, 8.731, 14.542], [3.742, 0.142, 11.771], [8.415, -0.014, 11.199], [9.036, 8.365, 6.455], [4.906, 5.916, 12.436], [6.899, 2.22, 7.236], [0.163, 6.532, 13.187], [2.257, 0.732, 8.622], [5.941, 5.401, 11.238], [9.092, 9.359, 10.292], [7.51, 6.721, 7.89], [4.508, 1.939, 8.025], [8.569, 0.456, 6.502], [2.589, 9.539, 11.591], [1.045, 9.194, 11.885], [5.689, 4.797, 7.417], [8.515, 0.912, 15.396], [2.621, 10.382, 6.108], [6.006, 6.187, 8.189], [9.541, 4.578, 6.512], [8.461, 1.982, 7.017], [6.867, 8.141, 12.634], [5.692, 5.975, 9.762], [8.706, 7.846, 10.796], [9.264, 9.726, 7.291], [4.877, 4.368, 13.025], [1.896, 1.524, 16.166], [1.624, 3.633, 7.117], [3.307, 1.261, 12.856], [2.436, 2.534, 13.287], [5.227, 0.574, 5.856], [5.624, 3.824, 11.633], [0.638, 4.596, 6.253], [0.123, 5.085, 12.516], [5.017, 7.252, 7.468], [0.44, 10.155, 13.038], [6.036, 9.316, 13.326], [9.304, 4.631, 8.146], [4.519, 5.859, 5.319], [5.155, 7.275, 5.842], [0.322, 10.137, 7.336], [7.464, 5.752, 11.676], [5.102, 9.97, 12.236], [6.736, 7.377, 5.458], [9.381, 5.173, 16.68], [4.384, 8.617, 5.421], [4.37, 9.854, 7.967], [1.013, 7.613, 12.372], [9.794, 3.53, 10.602], [10.322, 3.538, 12.129], [8.979, 3.137, 5.995], [5.609, 4.171, 18.66], [10.008, 3.449, 9.03], [3.396, 3.838, 13.336], [9.281, 2.747, 13.061], [3.904, 3.054, 22.134], [1.968, 6.773, 19.466], [9.147, 1.643, 21.648], [3.906, 1.682, 23.608], [2.156, 4.172, 21.831], [3.429, 0.954, 16.405], [0.405, 3.057, 22.129], [7.464, 2.205, 20.002], [5.661, 2.247, 19.291], [3.786, 2.668, 19.961], [5.652, 1.643, 21.648], [3.902, 6.942, 23.579], [10.164, 8.944, 15.415], [4.126, 6.301, 15.795], [5.232, 0.184, 19.174], [2.159, 9.429, 21.82], [5.717, 5.955, 19.654], [7.644, 5.869, 19.609], [7.404, 4.502, 23.652], [0.435, 8.107, 20.064], [3.901, 4.5, 23.654], [0.407, 8.312, 22.1], [5.652, 5.65, 23.218], [9.152, 4.169, 21.837], [9.092, 7.052, 13.333], [3.91, 9.738, 23.638], [9.157, 0.387, 23.226], [3.709, 9.274, 18.472], [5.652, 4.17, 21.842], [0.406, 4.502, 23.646], [7.407, 8.308, 22.104], [4.024, 5.026, 17.374], [0.403, 6.942, 23.572], [5.65, 6.897, 21.626], [2.303, 10.502, 18.949], [9.15, 7.171, 19.45], [5.661, 9.426, 21.823], [2.156, 6.902, 21.622], [5.586, 1.487, 17.283], [7.223, 6.392, 15.433], [7.401, 1.684, 23.609], [0.408, 9.74, 23.638], [0.406, 1.683, 23.599], [8.385, 0.255, 19.89], [3.908, 8.309, 22.101], [7.401, 6.942, 23.58], [0.311, 4.1, 18.045], [2.085, 8.96, 15.17], [0.204, 5.704, 19.26], [0.813, 0.3, 16.088], [9.148, 6.898, 21.622], [7.411, 9.739, 23.643], [0.535, 3.04, 19.871], [3.806, 8.114, 20.023], [9.39, 7.851, 17.603], [2.156, 5.65, 23.21], [9.804, 0.155, 18.69], [7.401, 3.056, 22.135], [2.44, 7.829, 17.796], [9.034, 10.035, 16.83], [9.154, 5.65, 23.212], [1.957, 5.179, 17.266], [7.787, 8.711, 20.006], [5.659, 0.388, 23.227], [2.16, 1.646, 21.646], [9.011, 7.072, 15.729], [9.156, 9.427, 21.82], [2.16, 0.388, 23.224], [4.156, 3.21, 16.539], [2.063, 1.794, 19.538], [5.89, 7.67, 16.051], [5.406, 6.763, 17.913], [1.808, 2.354, 14.788], [5.34, 9.438, 17.203], [7.163, 10.45, 13.787], [6.656, 3.343, 14.957], [6.462, 2.002, 14.668], [5.936, 10.526, 17.889], [7.688, 8.748, 16.048], [0.913, 9.525, 15.424], [9.222, 0.723, 12.887], [2.197, 7.019, 15.806], [8.662, 3.956, 16.612], [7.561, 3.782, 15.852], [9.233, 3.015, 17.41], [7.358, 0.087, 18.051], [7.336, 0.966, 14.727], [0.487, 6.408, 14.779], [4.408, 1.897, 16.67], [3.559, 5.505, 19.382], [1.567, 2.406, 17.521], [5.828, 4.209, 14.318]]}, "run_times": ["melt and quench of 2 cells with the learned potential PET-MAD, 64 runs (164 atoms): 2,029 to 5,369 s each on 4 vCPUs (AMD EPYC, Intel Xeon).", "r²SCAN relaxation, 127 runs (164 atoms): 110 to 740 s each on 16 vCPUs (AMD EPYC, Intel Xeon).", "HSE06 single point, 4 runs (164 atoms): 589 to 679 s each on 16 vCPUs (AMD EPYC)."]}